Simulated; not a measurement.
{"formula": "CoCO3", "space_group": "R-3c", "property": "the elastic constants, and the bulk, shear and Young's moduli", "method": {"name": "small strains, starting from the crystal as relaxed in revPBE+D3", "program": "our DFT code", "run_in": "revPBE+D3", "as_run": ["Our DFT code strained the relaxed crystal, in revPBE+D3."], "by_quantity": ["bulk modulus: revPBE+D3, Hill's mean"], "in_general": "The cell is strained slightly along each independent direction, its atoms are relaxed, and the elastic constants are read from the stresses, in the ground state's own method and magnetic order. The moduli are Hill's means for a dense polycrystal at 0 K. They say how a perfect crystal gives at first, and nothing of when it yields or breaks. Our DFT code, VASP or ABINIT gives the forces and stresses, and our own scripts fit the constants to them. Outside our DFT code they also relax the atoms, and they correct VASP's stress for its cutoff."}, "notes": ["Our DFT code strained the relaxed crystal, in revPBE+D3."], "caution": "Some of these results are doubtful; see the notes after them.", "values": {"bulk_modulus_in_GPa": 120, "shear_modulus_in_GPa": 55, "Young's_modulus_in_GPa": 142}, "structure": {"cell": {"a": 4.687, "c": 14.854}, "sites": [["Co", "6b", 0, 0, 0], ["C", "6a", 0, 0, 0.25], ["O", "18e", 0.2764, 0, 0.25]], "relaxed_in": "revPBE+D3", "starting_structure": "a measured one from the Crystallography Open Database"}, "notes_on_the_results": {"notes": ["Elastic constants in GPa (atoms relaxed under strains of about 1%, x along a and y in the plane of a and b): C₁₁ = 235, C₁₂ = 106, C₁₃ = 73.4, C₃₃ = 146, C₄₄ = 48.6, C₁₄ = 13.5.", "A polycrystal, by Hill's mean: bulk modulus 120 GPa, shear modulus 54.5 GPa, Young's modulus 142 GPa, Poisson's ratio 0.30."], "on_the_method": {"caveats": ["D3's coefficients change steeply with this crystal's size, which may have given it a false cell, energy, modulus or magnetic order."]}}, "run_times": {"this_calculation": ["Our DFT code, revPBE+D3 relaxation in a fixed cell for the elastic constants, 5 runs (10 atoms, 675 k-points, spin-polarised): from 12 s (3 steps) to 1.9 min (6 steps) on 16 vCPUs (AMD EPYC), summing to 5.2 min."]}}